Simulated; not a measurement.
{"formula": "Ba2MgF6", "space_group": "P2_1/c", "property": "refractive index and optical absorption", "method": {"name": "r²SCAN by independent particles, moved to HSE06's gap, without excitons, local fields, phonons or spin–orbit coupling", "program": "dft", "known_error": "In our tests on 54 crystals with direct gaps over 1.2 eV, it missed the refractive index measured below the gap by 3% on average, while Abbe numbers were about a quarter too high, and absorption near the edge was often only half the measured."}, "notes": ["The onsets rest on HSE06's gap, which is too narrow in such halides, and leave out excitons, which lower a real edge and so take back part of that error. In our tests on five, that gap lay from 1.5 eV under the measured edge of absorption to 0.3 above it.", "The remaining notes are on the crystal's structure and ground state.", "The gap of a halide in r²SCAN is typically 25 to 35% too narrow, by our tests."], "caution": "The crystal's structure or ground state is in some doubt; see the notes after the results.", "values": {"refractive_index_at_long_wavelengths": 1.47, "electronic_permittivity": 2.17, "refractive_index_at_589_nm": 1.48, "refractive_index_at_589_nm_by_polarisation": {"at 25° from c": 1.47, "at 57° from a": 1.48, "along b": 1.48}, "birefringence_at_long_wavelengths": 0.013, "birefringence_at_589_nm": 0.014, "abbe_number": 95, "onset_of_direct_absorption_at_1_per_μm_eV": 9.25, "onset_above_band_gap_eV": 0.15, "onset_of_direct_absorption_at_10_per_μm_eV": 9.93, "direct_absorption_at_589_nm_per_μm": 0, "efficiency_of_an_ideal_solar_cell_0.5_μm_thick_by_direct_absorption_percent": 0.0}, "structure": {"cell": {"a": 5.588, "b": 6.8, "c": 9.452, "beta": 121.46}, "sites": [["Ba", "4e", 0.2806, 0.0923, 0.7374], ["Mg", "2a", 0, 0, 0], ["F", "4e", 0.1377, 0.0397, 0.2357], ["F", "4e", 0.1961, 0.7368, 0.0566], ["F", "4e", 0.336, 0.1414, 0.0378]], "relaxed_in": "r²SCAN", "starting_structure": "a calculated one from the Alexandria database"}, "ground_state": {"method": "r²SCAN", "program": "dft", "energy_above_hull_meV_per_atom": 51, "magnetic_order": "none"}, "notes_on_the_results": {"notes": ["Every transition is moved up by 1.31 eV, which makes the least direct gap 9.19 eV, as in HSE06. The band gap in HSE06 is 9.10 eV, and without phonons nothing is absorbed between the two.", "The transition across r²SCAN's least direct gap, at Γ, is forbidden or nearly so: its Kane energy 2|p|²/m is under 0.01 eV. The first transition at that point whose mean Kane energy is 1 eV or more lies 0.05 eV higher.", "The polarisations' onsets lie close together: their spread, from where one reaches 1 per μm to where all do, is 0.03 eV.", "Up to 16 eV, the mean ε₂, smoothed by 0.1 eV, has peaks of 3.2 at 11.9 eV and 1.4 at 15.2 eV.", "The remaining notes are on the crystal's structure and ground state.", "Another structure of this formula, one from Alexandria in space group I4/mmm, lies 44 meV per atom below the crystal."]}, "run_times": {"this_property": ["HSE06 single point with band energies (18 atoms, 24 k-points, bands at 6 k-points): 20 s on 16 vCPUs (AMD EPYC).", "r²SCAN single point with independent-particle optics (18 atoms, 60 k-points, 168 bands, k·p interpolation between the k-points): 90 s on 4 vCPUs (AMD EPYC).", "r²SCAN single point with independent-particle optics (18 atoms, 60 k-points, 1 k-point for the optics, 70 empty bands): 25 s on 4 vCPUs (AMD EPYC).", "Together these used 13 vCPU-minutes."]}}